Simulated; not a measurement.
{"formula": "PuIr2", "space_group": "Fd-3m", "property": "a calculation that gave no result", "of": {"calculation": "a random alloy's supercell", "settings": {"element": "Pu", "by": "Y", "share": 0.25}}, "method": {"name": "a random alloy's supercell, for the crystal as relaxed in r²SCAN", "program": "dft"}, "notes": ["The remaining notes are on the crystal's structure and ground state.", "A partly filled 5f shell has several states in r²SCAN, and a calculation can end in one that is up to 0.1 eV per atom above the lowest, with another gap and another ranking of the magnetic orders. In our tests, r²SCAN's volumes for metals with moments on plutonium ran from 6% too small to 10% too large.", "The ground state's moments on plutonium are the spins alone, without the orbital moments that spin–orbit coupling brings. The real moments on plutonium, and their order, may be quite different, and in many such metals they vanish.", "DFT can miss strong correlation in the 5f bands of plutonium, so the real states at the Fermi level may be quite different.", "r²SCAN can give a metal moments that are too large, or that the real one lacks, and can choose the wrong order."], "caution": "The crystal's structure or ground state is in some doubt; see the notes after the results.", "structure": {"origin_choice": 2, "cell": {"a": 7.562}, "sites": [["Pu", "8a", 0.125, 0.125, 0.125], ["Ir", "16d", 0.5, 0.5, 0.5]], "relaxed_in": "r²SCAN", "starting_structure": "a measured one from the Crystallography Open Database"}, "ground_state": {"method": "r²SCAN", "program": "dft", "energy_above_hull_meV_per_atom": 0, "magnetic_order": "antiferromagnetic"}, "notes_on_the_results": {"notes": ["It was stopped before it finished.", "The remaining notes are on the crystal's structure and ground state.", "In its magnetic order, a distortion strains the crystal by up to 0.6%, which is averaged out in the structure that is given."]}, "run_times": {"this_calculation": ["The learned potential PET-MAD, first guess at the structure, which DFT may not use (6 atoms): 16 s on 4 vCPUs (AMD EPYC).", "r²SCAN single point, 5 runs (6 atoms): from 7 s (7×7×7 k-mesh, light settings) to 10 s (7×7×7 k-mesh, spin-polarised, light settings) on 4 vCPUs (Intel Xeon), summing to 45 s.", "r²SCAN relaxation (6 atoms, 7×7×7 k-mesh, 5 steps): 12 s on 4 vCPUs (Intel Xeon).", "r²SCAN single point with band energies (6 atoms, 432 k-points, bands at 83 k-points): 10 s on 4 vCPUs (Intel Xeon).", "The learned potential PET-OMat, relaxations of the shaken end members, with the choice of their supercell (48 atoms): 32 s on 4 vCPUs (AMD EPYC).", "icet and the learned potential PET-OMat, search for a special quasirandom structure, and its relaxation to start DFT from (48 atoms): 37 s on 4 vCPUs (AMD EPYC).", "r²SCAN relaxation, with its SCF unconverged, 2 runs (48 atoms, 60 k-points, spin-polarised): 77 min to 2.5 h each on 16 vCPUs (Intel Xeon).", "r²SCAN relaxation, out of memory (48 atoms, 60 k-points, spin-polarised): 7 s on 32 vCPUs (Intel Xeon).", "Together these used 61 vCPU-hours."]}}